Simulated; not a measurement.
{"formula": "K3TlU2Se6", "space_group": "C2/m", "property": "Bader charges", "method": {"name": "r²SCAN+rVV10, with Bader's analysis of the density", "program": "our DFT code", "known_error": "In our tests on over 100 crystals, our DFT code's and VASP's mean charges of an element differed by 0.01 e in the median, and by about 0.3 e at most, in perchlorates, where our DFT code's match a calculation with all the electrons."}, "notes": ["Sites are numbered by element in the order of the structure's list, and are given only where an element's atoms differ by 0.05 e or more.", "A Bader charge is not an oxidation state: in a salt it's usually smaller, and in an alloy it also counts how the atoms share the space.", "Our own script averages the atoms' charges, and gives any maximum of the density on a bond between two like atoms of a non-metal or metalloid to those atoms.", "The values leave out spin–orbit coupling.", "The remaining notes are on the crystal's structure and ground state.", "A partly filled 5f shell has several states in r²SCAN, and a calculation can end in one that is up to 0.1 eV per atom above the lowest, with another gap and another ranking of the magnetic orders.", "The ground state's moments on uranium are the spins alone, without the orbital moments that spin–orbit coupling brings. The real moments on uranium, and their order, may be quite different, or they may vanish.", "r²SCAN puts the filled 5f levels of uranium too high and the empty ones too low, so the real gap may be much wider than r²SCAN's.", "r²SCAN+rVV10 can choose the wrong magnetic order, or give one to a crystal that really has none."], "caution": "The crystal's structure or ground state is in some doubt; see the notes after the results.", "structure": {"cell": {"a": 19.234, "b": 4.317, "c": 9.143, "beta": 103.29}, "sites": [["K", "2a", 0, 0, 0], ["K", "4i", 0.3479, 0, 0.6592], ["Tl", "2c", 0, 0, 0.5], ["U", "4i", 0.3312, 0, 0.1663], ["Se", "4i", 0.1747, 0, 0.6314], ["Se", "4i", 0.177, 0, 0.0598], ["Se", "4i", 0.4746, 0, 0.2352]], "relaxed_in": "r²SCAN+rVV10", "starting_structure": "a calculated one from the Alexandria database"}, "values": {"mean_charges_e": {"K": 0.8, "Tl": 0.5, "U": 1.97, "Se": -1.14}, "charges_of_unlike_sites_e": {"Se1": -1.17, "Se2": -1.18, "Se3": -1.08}, "mean_basin_volumes_Å3": {"K": 22.0, "Tl": 31.2, "U": 21.6, "Se": 38.2}}, "ground_state": {"method": "r²SCAN+rVV10", "program": "our DFT code", "energy_above_hull_meV_per_atom": 27, "magnetic_order": "ferromagnetic", "kind_of_order_is_decided_in_this_method": false}, "notes_on_the_results": {"notes": ["The remaining notes are on the crystal's structure and ground state.", "The magnetic order is undecided, since an order that lay near or below parallel spins in rougher runs has no final run on this structure.", "Relaxing the crystal in its magnetic order failed or led to another order, so its structure is not its own minimum.", "A distortion to a lower symmetry strains the crystal by up to 0.3%, which is averaged out in the structure that is given."]}, "run_times": {"this_property": ["Our DFT code, r²SCAN+rVV10 single point with Bader charges (24 atoms, 144 k-points, spin-polarised): 31 min on 32 vCPUs (Intel Xeon)."]}}